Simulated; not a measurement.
{"formula": "MgAu5", "space_group": "P-62m", "property": "electric field gradients and quadrupole couplings", "method": {"name": "r²SCAN", "program": "dft", "known_error": "These runs use's own PAW data, which differ from the ground state's."}, "notes": ["The gradients are for atoms at rest. Vzz is the tensor's principal value of largest size. A coupling is the size of eQVzz/h, for the isotope's tabulated quadrupole moment Q (Stone, IAEA, INDC(NDS)-0833, 2021). A site's number counts its element's sites in the structure's order.", "Spin–orbit coupling is left out, which can move the gradients at and beside Au. In our tests it moved some heavy elements' by next to nothing, and Bi's in Bi₂Se₃ by over half."], "caution": "Some of these results are doubtful; see the notes after them.", "values": {"sites": {"Mg": {"Vzz_1e21_V_per_m2": -0.19, "asymmetry": 0.0, "isotope": "25Mg", "quadrupole_coupling_size_MHz": 0.903, "highest_NQR_line_MHz": 0.271}, "Au1": {"Vzz_1e21_V_per_m2": -5.7, "asymmetry": 0.0, "Vzz_axis": "along c", "isotope": "197Au", "quadrupole_coupling_size_MHz": 75.3, "highest_NQR_line_MHz": 37.7}, "Au2": {"Vzz_1e21_V_per_m2": 6.43, "asymmetry": 0.26, "Vzz_axis": "along c", "isotope": "197Au", "quadrupole_coupling_size_MHz": 85.0, "highest_NQR_line_MHz": 43.0}}}, "structure": {"cell": {"a": 5.039, "c": 4.759}, "sites": [["Mg", "1a", 0, 0, 0], ["Au", "2c", "1/3", "2/3", 0], ["Au", "3g", 0.3285, 0, 0.5]], "relaxed_in": "r²SCAN", "starting_structure": "a calculated one from the Materials Project"}, "ground_state": {"method": "r²SCAN", "program": "dft", "energy_above_hull_meV_per_atom": 20, "magnetic_order": "none"}, "notes_on_the_results": {"notes": ["By Löwdin's projections in the DFT code, Au1's d orbitals hold 9.80 electrons, and dxy + dx²−y² − (dxz + dyz)/2 − dz² is +0.01, with z along the axis of Vzz; Au2's d orbitals hold 9.79 electrons, and dxy + dx²−y² − (dxz + dyz)/2 − dz² is 0.00, with z along the axis of Vzz. These counts move charge from anions to cations, so they compare only between sites with like neighbours, and to about 0.03 electron. A positive imbalance makes Vzz more positive, but uneven p orbitals, which aren't counted, often outweigh it.", "The gradient at Au1 and Au2 is less sure than the known error says. Those of linear gold(I) were 11 to 38% too small, and those of square-planar gold(III) up to 1.9 mm/s off, most of all where the measured one is near zero.", "At Mg, a coarser mesh of k-points may change the gradient by up to a quarter, or by 0.04 × 10²¹ V/m² where it is small.", "The remaining notes are on the crystal's structure and ground state.", "Another structure of this formula, one from Alexandria in space group Cmmm, lies 16 meV per atom below the crystal."]}, "run_times": {"this_property": ["r²SCAN single point with electric field gradients (6 atoms, 4,352 k-points): 70 s on 4 vCPUs (Intel Xeon).", "r²SCAN single point with electric field gradients on a coarser k-mesh as a check (6 atoms, 2,366 k-points): 57 s on 4 vCPUs (Intel Xeon).", "r²SCAN single point (6 atoms, 1,100 k-points): 33 s on 4 vCPUs (Intel Xeon).", "Together these used 11 vCPU-minutes."]}}